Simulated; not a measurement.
{"formula": "TlSrCuCl4", "space_group": "P2_1/m", "property": "Bader charges", "method": {"name": "r²SCAN+rVV10, with Bader's analysis of the density", "program": "our DFT code", "known_error": "In our tests on over 100 crystals, our DFT code's and VASP's mean charges of an element differed by 0.01 e in the median, and by about 0.3 e at most, in perchlorates, where our DFT code's match a calculation with all the electrons."}, "notes": ["A Bader charge is not an oxidation state: in a salt it's usually smaller, and in an alloy it also counts how the atoms share the space.", "Our own script averages the atoms' charges, and gives any maximum of the density on a bond between two like atoms of a non-metal or metalloid to those atoms.", "The values leave out spin–orbit coupling.", "The remaining notes are on the crystal's structure and ground state.", "r²SCAN binds monovalent Cu in halides too weakly against divalent Cu and the metal, by 0.3 to 0.5 eV for each Cu atom in our tests against measurement. So it makes the real CuCl, CuBr and CuI unstable, and halides with less Cu too stable.", "r²SCAN+rVV10 puts Cu's and Ag's filled d levels too high, so such a compound's gap is typically 1 to 2 eV too narrow, and can close.", "With spin–orbit coupling a gap in r²SCAN+rVV10 is usually too narrow, so it needn't be nearer the real one than the gap without."], "structure": {"cell": {"a": 6.564, "b": 6.744, "c": 8.677, "beta": 110.32}, "sites": [["Tl", "2e", 0.2506, 0.25, 0.4371], ["Sr", "2e", 0.2637, 0.25, 0.9425], ["Cu", "2e", 0.7131, 0.25, 0.7939], ["Cl", "2e", 0.9084, 0.25, 0.6282], ["Cl", "2e", 0.9204, 0.25, 0.077], ["Cl", "4f", 0.4747, 0.5093, 0.773]], "relaxed_in": "r²SCAN+rVV10", "starting_structure": "a calculated one from the Alexandria database"}, "values": {"mean_charges_e": {"Tl": 0.77, "Sr": 1.62, "Cu": 0.6, "Cl": -0.75}, "mean_basin_volumes_Å3": {"Tl": 30.8, "Sr": 18.4, "Cu": 13.7, "Cl": 29.3}}, "ground_state": {"method": "r²SCAN+rVV10", "program": "our DFT code", "energy_above_hull_meV_per_atom": 40, "magnetic_order": "none"}, "run_times": {"this_property": ["Our DFT code, r²SCAN+rVV10 single point with Bader charges (14 atoms, 120 k-points): 21 s on 16 vCPUs (Intel Xeon)."]}}